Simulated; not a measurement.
{"formula": "HgCd2Se3", "space_group": "Cc", "property": "second-order optical susceptibility", "method": {"name": "r²SCAN perturbation theory to third order, for the electrons at low frequency with the ions held, on the structure from r²SCAN+rVV10", "program": "The DFT code, with our own scripts for the figures over directions", "known_error": "The error of these figures isn't known, since our tests against measurement counted no such run."}, "notes": ["The response has local fields but no excitons, and keeps r²SCAN's own gap, which is about 0.5 eV on its k-mesh, though a mesh can miss the band edges.", "The values leave out spin–orbit coupling.", "The remaining notes are on the crystal's structure and ground state.", "With spin–orbit coupling a gap in r²SCAN+rVV10 is usually too narrow, so it needn't be nearer the real one than the gap without."], "caution": "Some of these results are doubtful; see the notes after them.", "values": {"powder_d_pm_per_V": null, "largest_d_with_pump_and_harmonic_polarised_alike_pm_per_V": null}, "structure": {"cell": {"a": 7.488, "b": 12.97, "c": 7.495, "beta": 109.52}, "sites": [["Hg", "4a", 0, 0.0839, 0], ["Cd", "4a", 0.0005, 0.25, 0.5007], ["Cd", "4a", 0.4986, 0.083, 0.5007], ["Se", "4a", 0.3732, 0.4159, 0.1234], ["Se", "4a", 0.3744, 0.2486, 0.627], ["Se", "4a", 0.3773, 0.0836, 0.127]], "relaxed_in": "r²SCAN+rVV10", "starting_structure": "a calculated one from the Alexandria database"}, "ground_state": {"method": "r²SCAN+rVV10", "program": "dft", "energy_above_hull_meV_per_atom": 12, "magnetic_order": "none"}, "notes_on_the_results": {"notes": ["This run failed a check, so its figures are only in these notes, as calculated, and aren't given as values. In r²SCAN+rVV10 the least direct gap is only 0.43 eV, under our limit of 0.7 eV, below which a response of third order depends strongly on the gap, and may not be converged.", "d = χ⁽²⁾/2 in pm/V, with x along a, y along b and z normal to both: d₃₃ = −120, d₁₁ = +85.0, d₁₂ = −84.7, d₃₂ = +62.2, d₃₁ = +61.3, d₁₃ = +1.05, and symmetry gives the rest.", "Kurtz and Perry's root mean square over orientations, as for a powder, is 88.6 pm/V. With the pump and its harmonic polarised alike, d reaches 122 pm/V, at θ = 70° from z and φ = 0° from x.", "The electrons' refractive index at low frequency is 2.878 for light polarised along b; 2.879 along a; 2.896 at θ = 1° from z and φ = 180° from x (x lies along a, and z is normal to a and b). Miller's ratio, the powder's d over the cube of the mean susceptibility of 7.32, is 0.226 pm/V. The run bounds its own numerical error at 0.15 pm/V in an entry of d.", "The remaining notes are on the crystal's structure and ground state.", "In r²SCAN+rVV10, a gap as narrow as this crystal's is often half the real one, or less."]}, "run_times": {"this_property": ["r²SCAN DFPT Raman tensors and χ⁽²⁾ with their ground state (12 atoms, 3×3×3 k-mesh, 6×6×6 k-mesh for the density and further k-points of its own for the field's response): 53 min on 16 vCPUs (AMD EPYC)."]}}